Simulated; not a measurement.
{"formula": "ThO2", "space_group": "Fm-3m", "property": "a first look at the mean thermal expansion and, from orthorhombic up, each axis's", "method": {"name": "quasi-harmonic phonons in a learned potential, starting from the crystal as relaxed in r²SCAN", "program": "the learned potential PET-MAD", "settings": {"potential": "PET-MAD"}, "run_in": "PET-MAD", "by_quantity": ["bulk modulus: PET-MAD, Reuss's bound at 300 K, on a structure that the potential relaxed and DFT didn't", "Grüneisen parameter, linear thermal expansion: PET-MAD, quasi-harmonic to first order, on a structure that the potential relaxed and DFT didn't, at 300 K", "heat capacity: PET-MAD, quasi-harmonic to first order, at constant pressure, on a structure that the potential relaxed and DFT didn't, at 300 K", "mean linear thermal expansion: PET-MAD, quasi-harmonic to first order, on a structure that the potential relaxed and DFT didn't"], "in_general": "The potential, not DFT, relaxes the crystal, whose phonons are calculated with it pulled and pushed. Grüneisen's relation gives the expansion, at the volume of 0 K. A potential's phonons can change erratically with strain. Which axis expands most is often wrong. The potential gives the forces and stresses. Our own scripts relax the crystal and take its compliance and force constants by finite differences, phonopy interpolates those, and the scripts sum over the modes.", "caveats": ["This first-order formula was chosen here over the full quasi-harmonic one because it matched measured expansions better, and this crystal may have been among those compared."]}, "structure": {"cell": {"a": 5.602}, "sites": [["Th", "4a", 0, 0, 0], ["O", "8c", 0.25, 0.25, 0.25]], "relaxed_in": "r²SCAN", "starting_structure": "a measured one from the Crystallography Open Database"}, "values": {"mean_linear_thermal_expansion_at_300_K_by_a_learned_potential_in_10⁻⁶/K": 8.2, "mean_linear_thermal_expansion_from_300_to_1000_K_by_a_learned_potential_in_10⁻⁶/K": 9.1, "mean_Grüneisen_parameter_at_300_K_by_a_learned_potential": 1.73, "thermal_pressure_coefficient_at_300_K_by_a_learned_potential_in_MPa/K": 4.08, "Reuss_bulk_modulus_at_300_K_by_a_learned_potential_in_GPa": "162.6 (and 168.4 at 0 K without vibrations)", "heat_capacity_at_constant_pressure_at_300_K_by_a_learned_potential_in_J/(K·mol_of_atoms)": 21.1, "thermal_expansion_along_a_at_300_K_by_a_learned_potential_in_10⁻⁶/K": 8.2, "thermal_expansion_along_b_at_300_K_by_a_learned_potential_in_10⁻⁶/K": 8.2, "thermal_expansion_along_c_at_300_K_by_a_learned_potential_in_10⁻⁶/K": 8.2}, "notes_on_the_results": {"notes": ["Thermal expansion, quasi-harmonic to first order, in the learned potential PET-MAD, which learned r²SCAN. The potential itself relaxed the crystal, to 14.67 Å³ per atom, and every value here is for that structure, which DFT didn't relax. The phonons are on a dense mesh, with the crystal pulled and pushed a little. It leaves out electrons, spins, defects, melting and other changes of phase, and any anharmonicity beyond the modes' shift with strain.", "At 300 K the mean linear coefficient is 8.2 × 10⁻⁶/K. The mean coefficient is 4.0 at 100 K, 7.0 at 200 K, 8.8 at 400 K, 9.1 at 500 K, 9.3 at 700 K, 9.5 at 1000 K and 9.5 at 1300 K, and averages 9.1 from 300 to 1000 K. The modes and the stiffness are kept as at 0 K, so a real crystal's coefficient usually rises further when hot.", "At 300 K the coefficient is the mean Grüneisen parameter, 1.73, times the heat capacity, 2.35 J/(K cm³), over three times the bulk modulus, 165.2 GPa by Reuss's bound, all at the volume that zero-point motion gives at 0 K. The first two multiply to the thermal pressure coefficient, by which the pressure rises at fixed volume: 4.08 MPa/K.", "The lowest third of the modes, at 112 cm⁻¹ on average and with 93% of their kinetic energy on Th, have a Grüneisen parameter of 1.71, and add 3.1 × 10⁻⁶/K to the mean coefficient. For the middle third (284 cm⁻¹, 94% on O) those are 2.15 and 3.5, and for the highest (457 cm⁻¹, 99% on O) 1.25 and 1.6.", "Zero-point motion changes the static crystal's volume by +0.55%, and warming to 300 K by a further +0.45%. That takes the bulk modulus from the static crystal's 168.4 GPa to 162.6. The heat capacity at 300 K is 20.9 J/(K·mol of atoms) at constant volume, and 21.1 at constant pressure."]}, "run_times": {"this_calculation": ["The learned potential PET-MAD, relaxation (3 atoms): 17 s on 4 vCPUs (Intel Xeon).", "The learned potential PET-MAD, relaxation, and quasi-harmonic phonons in supercells (3-atom unit cell): 40 s on 4 vCPUs (Intel Xeon).", "Together these used 3.8 vCPU-minutes."]}}